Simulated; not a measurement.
{"formula": "NiAgZn6", "space_group": "P4/mmm", "property": "optical response and colour of a metal", "method": {"name": "r²SCAN", "program": "dft", "known_error": "In our tests on 21 metals, its reflectance near 633 nm missed the measured one by 4 percentage points in the median, but by 19 to 28 in copper, TiN and AuAl₂, and in an earlier test by 38 in VN."}, "notes": ["The spectrum is that of independent particles, without local fields or spin–orbit coupling. The free electrons' damping isn't calculated, but taken as 0.1 eV. The transitions between bands are smeared by 0.1 eV, and their lifetimes, which would smooth peaks and dips, are left out.", "A reflectance is a flat surface's at normal incidence, and the colour is that of its mirror reflection in daylight. They and ε are means over polarisations. The film is free-standing and has that mean ε, and the sunlight is AM1.5G. The sphere is far smaller than the wavelength, and a value for a range is a mean over photon energy.", "The lowest plasmon is taken as the first energy at which ε₁ rises through zero with an ε₂ under 2, or under 5 if that zero is sharp. The strongest peak of energy loss can lie far higher. Over 8 eV ε₁ often grazes zero, so the plasmon can be many eV wide, and another zero could have counted. Its energy hasn't been tested against measurement."], "values": {"unscreened_plasma_energy_of_free_electrons_eV": 7.6, "least_unscreened_plasma_energy_over_polarisations_eV": 6.62, "polarisation_of_plasmon_and_onset": "across c", "lowest_plasmon_eV": 12.28, "interband_onset_eV": null, "reflectance_percent": {"450 nm": 65, "550 nm": 67, "633 nm": 67, "650 nm": 67}, "permittivity_at_633_nm": {"ε1": -12, "ε2": 21}, "interband_ε2": {"0.5 eV": 119, "0.75 eV": 24, "1 eV": 9.1, "1.25 eV": 8.1, "1.5 eV": 20, "2 eV": 20, "3 eV": 12, "5 eV": 4.3}, "plasmonic_quality_−ε1/ε2_at_633_nm": 0.57, "colour_CIELAB": {"L*": 85, "a*": -1, "b*": 2, "C*": 2}, "sunlight_absorbed_by_an_opaque_piece_percent": 25, "daylight_through_a_10_nm_film_percent": 20, "width_of_hyperbolic_range_eV": 0.0, "absorption_of_a_small_sphere_in_water_um2_per_um3": {"400 to 700 nm": 14, "700 to 1350 nm": 3.7}, "mean_interband_ε2_from_800_to_2500_nm": 24}, "structure": {"cell": {"a": 3.786, "c": 7.625}, "sites": [["Ni", "1a", 0, 0, 0], ["Ag", "1b", 0, 0, 0.5], ["Zn", "1c", 0.5, 0.5, 0], ["Zn", "1d", 0.5, 0.5, 0.5], ["Zn", "4i", 0, 0.5, 0.2325]], "relaxed_in": "r²SCAN", "starting_structure": "a calculated one from the Alexandria database"}, "ground_state": {"method": "r²SCAN", "program": "dft", "energy_above_hull_meV_per_atom": 61, "magnetic_order": "none"}, "notes_on_the_results": {"notes": ["The free electrons' plasma energy is 7.60 eV (8.0 across c and 6.6 along c). The plasmon is given for light polarised across c, where the crystal conducts best. With the transitions between bands, the lowest plasmon lies at 12.28 eV, where that polarisation's ε₁ rises through zero and ε₂, with the free electrons' part, is 1.2.", "Up to 8 eV, the mean ε₂ of the transitions between bands has a local peak of 22 at 1.7 eV. For light polarised across c, the ε₂ of the transitions between bands is already over 1 at 0.3 eV, the lowest energy that is looked at, so no onset is given. A clear window, in which it stays under 1 just above the plasmon, is looked for only where the plasmon lies under 5 eV.", "At 633 nm, depending on the polarisation, it reflects 66% across c and 70% along c, a contrast of 4 points.", "The absorption of a small sphere of it in water has no strong, clear peak between 0.5 and 5 eV, but rises to 98 μm² per μm³ by 5 eV. The sphere's plasmon needs ε₁ near −3.5 and a small ε₂."]}, "run_times": {"this_property": ["r²SCAN single point with independent-particle optics (8 atoms, 512 k-points, 96 bands, k·p interpolation between the k-points): 72 s on 4 vCPUs (AMD EPYC)."]}}